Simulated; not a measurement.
{"property": "energy of a planar fault", "host": "InP", "host_structure": "zinc-blende", "fault": "antiphase boundary on (1 1 0)", "condition": "−2% of biaxial strain", "series": ["The antiphase boundary on (1 1 0) in zinc-blende InP, by biaxial strain"], "definition": "The energy is the excess over the perfect crystal, for each unit of the fault's area. The two elements change places across the boundary, so that as built like atoms bond, as many of each. As it relaxed, its two sides moved 0.7 Å sideways from the ideal structure's. The strain lies in the fault's plane, and the crystal is free along the normal.", "method": "r²SCAN, with plane waves and PAW, in a periodic cell of 56 atoms with no vacuum, and two boundaries in its 59 Å. Its structure was searched for in the unstrained neutral crystal. The learned potential PET-MAD relaxed 4 shaken starts, and 4 in cells doubled in the plane. r²SCAN relaxed the ideal structure, the potential's lowest and a shake of the best, with the atoms and the cell's third vector free. No atom was added or removed. The best was then shaken and relaxed again with the biaxial strain, so a quite different form that this favours would be missed. The plane waves faded out smoothly about a cutoff of 360 eV, with Gaussian smearing of 0.01 eV, and energies are taken to zero width. It was relaxed on 7×5×1 k-points, and its energy is on 11×8×1. The DFT code's search for lower electronic states ran on each final structure, and included magnetic ones. HSE06, PBEsol and LDA repeated it as single points on r²SCAN's structures, at 300, 300 and 300 eV. The structures were scaled by 0.995 for PBEsol and 0.987 for LDA, which brings the pure host to that functional's own volume. HSE06 took the coarser mesh, and its energies add r²SCAN's change from that to the finer one. TASK gave band edges alone. There is no spin–orbit coupling, and no vibration or temperature. Neighbours are listed out to 3.12 Å, or to 1.22 times the nearest one's distance if that is more.", "known_errors": "Boundaries of this sort haven't been checked against measurements. Cells half as long again moved 14 faults' energies by 1.2 mJ/m² (0.5%) on average, and at most by 9 (2.5%). A search with about three times the starts changed none of 19 boundaries drawn at random. The effect of strain or of carriers hasn't been checked against measurements.", "fault_energy_mJ_per_m2": {"r2SCAN": 501, "HSE06": 498, "PBEsol": 409, "LDA": 401}, "agreement": "The methods agree on the sign. They span 100, or 22% of their mean size.", "band_edges": {"about": "These are one-electron levels of the repeated cell, with no exciton. Each shift is from the perfect crystal's edge, aligned by the atoms' potentials midway between faults, and a narrowing over the gap means that the bands overlap. r²SCAN looked for the edges at the crystal's valleys and along lines of the plane's zone, and the other functionals took its best k-points, which are in the cell's first two reciprocal vectors. A share is a level's within 4 Å of a fault's middle, where 29% of the atoms lie. A level that the fault binds weakly or repels depends on the faults' spacing. A shift away from the gap comes from the repetition, and a lone fault has none. Against 12 measured falls of an exciton's energy at stacking faults, HSE06's narrowing had a median error of 23% (0.03 eV). It was within 15% for six of seven faults in 4H-SiC and 78% too large for the (4,1) fault, and 31 to 52% too small in GaN, ZnO and GaAs. Other boundaries' levels weren't checked. Cells half as long again moved five narrowings by 0.02 eV (14%) on average, and more than doubled 3C-SiC's, which is polar.", "HSE06": {"perfect_gap_eV": 1.388, "narrowing_eV": 0.308, "last_filled_level": {"shift_eV": 0.262, "share_near_a_fault": 0.64, "k_in_the_plane": [0.0, 0.0]}, "first_empty_level": {"shift_eV": -0.046, "share_near_a_fault": 0.29, "k_in_the_plane": [0.0, 0.0]}}, "r2SCAN": {"perfect_gap_eV": 1.06, "narrowing_eV": 0.295, "last_filled_level": {"shift_eV": 0.235, "share_near_a_fault": 0.63, "k_in_the_plane": [0.0, 0.0]}, "first_empty_level": {"shift_eV": -0.06, "share_near_a_fault": 0.3, "k_in_the_plane": [0.0, 0.0]}}, "TASK": {"perfect_gap_eV": 1.842, "narrowing_eV": 0.459, "last_filled_level": {"shift_eV": 0.34, "share_near_a_fault": 0.68, "k_in_the_plane": [0.0, 0.0]}, "first_empty_level": {"shift_eV": -0.119, "share_near_a_fault": 0.36, "k_in_the_plane": [0.0, 0.0]}}, "agreement_on_the_narrowing": "The methods agree on the sign. They span 0.164, or 46% of their mean size."}, "at_the_fault_r2SCAN": {"energy_for_each_cell_of_the_plane_meV": 740.3, "area_of_that_cell_ang2": 23.7, "on_the_coarser_mesh_mJ_per_m2": 500, "expansion_along_the_normal_ang": 0.004, "nearest_inequivalent_atoms": [{"element": "In", "height_ang": -5.34, "neighbours_ang": "3 P at 2.530, 1 P at 2.535", "bader_charge_e": 0.97}, {"element": "P", "height_ang": -5.26, "neighbours_ang": "2 In at 2.529, 1 In at 2.555, 1 In at 2.566", "bader_charge_e": -0.97}, {"element": "P", "height_ang": -3.24, "neighbours_ang": "2 In at 2.525, 1 In at 2.532, 1 In at 2.537", "bader_charge_e": -0.98}, {"element": "In", "height_ang": -3.12, "neighbours_ang": "2 P at 2.525, 1 P at 2.566, 1 P at 2.608", "bader_charge_e": 0.97}, {"element": "In", "height_ang": -1.03, "neighbours_ang": "1 P at 2.537, 2 P at 2.560, 1 In at 2.730", "bader_charge_e": 0.67}, {"element": "P", "height_ang": -1.01, "neighbours_ang": "1 P at 2.214, 2 In at 2.560, 1 In at 2.608", "bader_charge_e": -0.67}]}, "perfect_crystal_r2SCAN": {"space_group": "F-43m (216)", "unstrained_cell_to_which_the_indices_refer": {"a_ang": 5.907, "b_ang": 5.907, "c_ang": 5.907, "alpha": 90.0, "beta": 90.0, "gamma": 90.0}, "bulk_modulus_at_fixed_shape_and_sites_GPa": 68, "unstrained_gap_eV": 1.03, "stress_xx_yy_zz_GPa_tension_positive": [-3.2, -2.3, 0.0], "atoms": [{"element": "In", "neighbours_ang": "2 P at 2.528, 2 P at 2.546", "bader_charge_e": 0.98}, {"element": "P", "neighbours_ang": "2 In at 2.528, 2 In at 2.546", "bader_charge_e": -0.98}]}, "structure_r2SCAN": {"space_group": "Pnnm (58)", "cell_ang": [[4.093, 0.0, 0.0], [0.0, 5.789, 0.0], [0.0, 0.0, 59.349]], "atoms_ang": ["In 2.046 3.224 1.052", "P 0.000 4.708 1.070", "In 0.000 0.328 3.193", "P 2.046 1.812 3.170", "In 2.046 3.224 5.283", "P 0.000 4.709 5.316", "In 0.000 0.326 7.448", "P 2.046 1.809 7.394", "In 2.046 3.225 9.497", "P 0.000 4.708 9.582", "In 0.000 0.342 11.717", "P 2.046 1.817 11.601", "In 2.046 3.070 13.808", "P 0.000 4.607 13.833", "P 0.000 -0.256 15.844", "In 2.046 1.281 15.870", "P 2.046 2.534 18.076", "In 0.000 4.008 17.960", "P 0.000 -0.357 20.095", "In 2.046 1.125 20.180", "P 2.046 2.542 22.283", "In 0.000 4.025 22.229", "P 0.000 -0.358 24.361", "In 2.046 1.126 24.394", "P 2.046 2.539 26.507", "In 0.000 4.023 26.484", "P 0.000 -0.357 28.607", "In 2.046 1.127 28.625", "P 2.046 2.538 30.744", "In 0.000 4.021 30.726", "P 0.000 -0.355 32.844", "In 2.046 1.128 32.867", "P 2.046 2.536 34.991", "In 0.000 4.021 34.957", "P 0.000 -0.352 37.069", "In 2.046 1.130 37.123", "P 2.046 2.537 39.256", "In 0.000 4.020 39.171", "P 0.000 -0.361 41.276", "In 2.046 1.114 41.391", "P 2.046 2.638 43.507", "In 0.000 4.175 43.482", "In 0.000 0.175 45.544", "P 2.046 1.713 45.519", "In 2.046 3.237 47.635", "P 0.000 4.711 47.750", "In 0.000 0.331 49.855", "P 2.046 1.814 49.770", "In 2.046 3.220 51.903", "P 0.000 4.703 51.957", "In 0.000 0.330 54.069", "P 2.046 1.814 54.035", "In 2.046 3.222 56.159", "P 0.000 4.706 56.182", "In 0.000 0.329 58.300", "P 2.046 1.813 58.282"]}, "run_times": ["r²SCAN relaxation of the perfect crystal, in the DFT code (2 atoms): 7 s on 8 vCPUs (AMD EPYC).", "a search of a boundary's structures on the learned potential PET-MAD (56 atoms): 46 s on 16 vCPUs (AMD EPYC).", "r²SCAN relaxation of a fault, with single points of it and of the perfect crystal, in the DFT code (56 atoms): 453 s on 16 vCPUs (AMD EPYC).", "r²SCAN relaxation of a fault under its strain or carriers, with single points of it and of the perfect crystal, in the DFT code (56 atoms): 815 s on 16 vCPUs (Intel Xeon).", "HSE06 single points on r²SCAN's structures, in the DFT code (56 atoms): 459 s on 16 vCPUs (AMD EPYC).", "PBEsol search for the perfect crystal's volume, in the DFT code (2 atoms): 4 s on 8 vCPUs (AMD EPYC).", "PBEsol single points on r²SCAN's structures, in the DFT code (56 atoms): 303 s on 16 vCPUs (AMD EPYC).", "LDA search for the perfect crystal's volume, in the DFT code (2 atoms): 4 s on 8 vCPUs (AMD EPYC).", "LDA single points on r²SCAN's structures, in the DFT code (56 atoms): 233 s on 16 vCPUs (Intel Xeon).", "TASK single points on r²SCAN's structures, in the DFT code (56 atoms): 266 s on 16 vCPUs (AMD EPYC)."]}